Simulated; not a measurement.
{"formula": "CaPtSi3", "space_group": "I4mm", "property": "surface energy and work function", "of": {"face": "(0 0 1)", "terminations": ["half a plane of Ca, with Si at 0.98 Å beneath it as cut", "half a plane of Ca, with Pt at 1.40 Å beneath it as cut"]}, "method": {"name": "r²SCAN on a slab", "program": "dft", "known_error": "In our r²SCAN tests, work functions were 0.2 eV too low on average and up to 0.7 (37 faces of 16 crystals), and five elements' mean surface energies within 21% of measurement; compounds' are untested."}, "notes": ["The surface stress is rough: in our test on one face of a metal, it went from 0.8 to 1.9 N/m with the mesh and the thickness.", "The cut leaves half of one plane on each side, and a face that ends in a whole plane can have very different values.", "The cut breaks 33.6 Ca–Si (3.14 to 3.31 Å), 11.2 Ca–Pt (3.30 Å) and 5.6 Pt–Si (2.38 Å) bonds per nm², for the two new faces together.", "The slab's two sides differ, so its energy and stress are their means, and any pair of numbers is in the order of the terminations.", "The slab is bare and stoichiometric. A learned potential (PET-OMat) chose its cut and starting positions, from which r²SCAN relaxed it, with its middle held. A reconstruction may have been missed, and no other thickness was tried.", "The values leave out spin–orbit coupling."], "values": {"mean_surface_energy_J_per_m2": 1.4, "work_function_eV": [3.26, 2.66], "mean_tensile_surface_stress_averaged_over_directions_N_per_m": 0.0, "outer_atoms_move_out_from_slab_middle_A": [{"Ca": -0.23}, {"Ca": -0.38}]}, "structure": {"cell": {"a": 4.224, "c": 9.851}, "sites": [["Ca", "2a", 0, 0, 0], ["Pt", "2a", 0, 0, 0.358], ["Si", "2a", 0, 0, 0.5994], ["Si", "4b", 0, 0.5, 0.2407]], "relaxed_in": "r²SCAN", "starting_structure": "a calculated one from the Materials Project", "slab": {"atoms": 30, "thickness_A": 14.8, "surface_cell": {"a": 4.22, "b": 8.45, "gamma": 90.0}}}, "ground_state": {"method": "r²SCAN", "program": "dft", "energy_above_hull_meV_per_atom": 12, "magnetic_order": "none"}, "notes_on_the_results": {"notes": ["Another cut of this face gives 1.42 J/m², as the mean of its two sides."]}, "run_times": {"this_property": ["The learned potential PET-OMat, first guess at the structure, which DFT may not use (5 atoms): 11 s on 4 vCPUs (AMD EPYC).", "The learned potential PET-OMat, screening and relaxations of candidate slabs, 3 runs (at most 112 atoms): from 37 s (1 face) to 3.0 min (12 faces) on 16 vCPUs, summing to 4.3 min.", "r²SCAN relaxation in a fixed cell (30 atoms, 36 k-points, cell with vacuum, 5 steps): 3.4 min on 4 vCPUs (Intel Xeon Platinum 8259CL).", "r²SCAN relaxation in a fixed cell, 4 runs (cell with vacuum): from 9 s (15 atoms, 81 k-points, 5 steps) to 87 s (40 atoms, 35 k-points, 5 steps) on 16 vCPUs (AMD EPYC), summing to 2.6 min.", "r²SCAN single point, 6 runs: from 34 s (5 atoms, 2,873 k-points) to 3.1 min (10 atoms, 1,190 k-points) on 4 vCPUs, summing to 9.7 min.", "r²SCAN single point, 4 runs: from 21 s (20 atoms, 169 k-points, cell with vacuum) to 1.7 min (40 atoms, 70 k-points, cell with vacuum) on 16 vCPUs (AMD EPYC), summing to 3.1 min.", "Together these used 3.6 vCPU-hours.", "These runs were for 5 cuts of its faces together."]}}